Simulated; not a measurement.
{"material": "amorphous SiO₂/largely crystalline HfO₂ with an oxide layer of 75% Sc and 25% In", "family": "dipole layers between amorphous silica and largely crystalline hafnia", "design": {"dopant": "Sc", "codopant": "In", "share": 25}, "added_cations_1e14_per_cm2": {"In": 1.81, "Sc": 5.44}, "method": "Learned potentials made this structure. NEP89 quenched the two films, and PET-MAD relaxed them, and then, with every mass set to 25 u, melted the middle of the stack at 5000 K, held it at 3200 K for 4.5 ps, cooled it to 1400 K in 9 ps and then to 100 K, and relaxed it. r²SCAN at 500 eV (PAW, Γ point, dipole correction) then relaxed it for up to 12 steps, towards 0.12 eV/Å. Atoms tagged 0 stayed where the potentials put them, and those tagged 2 moved as one body. The undoped stacks' and crystalline oxides' values were calculated beforehand in the DFT code, with the same PAW files. A threshold shift is the vacuum step of a blank, which is the same stack with a layer of HfO₂, less this stack's.", "check_against_measurements": "This method missed its check: for six elements, differences between mean shifts were 0.32 V off, where 0.25 was allowed and predicting no change gives 0.44. That supports a large change's direction, and not its size. The other quantities are unchecked. No measured shift was compared for In. Measured with Sc alone, in other stacks: −0.05 V for a whole film of its oxide, with fixed charge taken out (Adachi et al., ECS Transactions 11(4), 157, 2007).", "limits": "There is no silicon channel, gate metal or fixed charge, and the layer was put at the interface by hand. The potentials have no explicit long-range electrostatics. PET-MAD's energies favour large dipoles more than r²SCAN's do, so it probably exaggerates differences between layers. The slab's free faces can set its gap. The melt's height is fixed by an assumed volume for each oxide, which the added thickness mostly repeats.", "note": "This is one small glass. Its step scatters from glass to glass by 0.6 to 1.2 V, depending on the layer, so only the mean of many is a prediction. A state's shares are as the DFT code divides it among the atoms, and another division would give other shares.", "zero_of_the_shifts": "The blank only adds HfO₂ to HfO₂, which should shift nothing, yet its vacuum step lies 0.26 ± 0.05 V from that of the stack with no layer, for an unknown cause. So the zero of these shifts is unsure by about that much, and those from the blank were mostly more negative than the measured ones. This layer's mean shift is negative from the blank and positive from the stack with no layer, so the calculation doesn't show which way it moves a threshold.", "threshold_shift_of_all_cells_V": {"mean": -0.006, "standard_error": 0.071, "cells": 124, "mean_from_the_stack_with_no_layer": 0.261}, "r2SCAN": {"vacuum_step_hafnia_less_silica_eV": -0.767, "slab_gap_eV": 3.662, "highest_filled_state_shares": {"O": 0.95, "Si": 0.0, "Hf": 0.04, "Sc": 0.01, "In": 0.0}, "lowest_empty_state_shares": {"O": 0.54, "Si": 0.03, "Hf": 0.1, "Sc": 0.03, "In": 0.3}, "threshold_shift_V": -0.287, "largest_force_left_eV_per_angstrom": 0.118, "dopants": {"In": {"effective_coordination_number": 4.96, "oxygen_bond_angstrom": 2.122, "share_of_its_oxygens_on_Si": 0.1, "share_of_its_oxygens_on_Hf": 0.9}, "Sc": {"effective_coordination_number": 4.73, "oxygen_bond_angstrom": 2.085, "share_of_its_oxygens_on_Si": 0.26, "share_of_its_oxygens_on_Hf": 0.74}}, "Si_O_Si_bridges": 44, "oxygens_on_one_Si": 8, "O_O_bonds": 0}, "structure_from_the_learned_potentials": {"cell_angstrom": [10.5, 10.5, 29.0], "elements": "O Si O O O Si Si Si Si O O Si O O Si O O Si O O O Si O O O O O Si Si Si O O O O O Si O Si O Si O O O Si Si O O O Si Si O O Si O Si O O O O O O Si O O Si O O O O O O Si Hf O O Hf O Hf O Hf O O Hf O Hf O O O O O Hf Hf Hf O O Hf O O O Hf O Hf O Hf O O O O Hf Hf Hf Hf O Hf O O O Hf O O O O O Hf O Hf O O O O Hf O O O O Hf O O O O O Hf O O O O Sc O O O Sc O O O O In In Sc O Sc O Sc Sc O", "tags": "00010110100001111010110111100011010001011100000110011110100001100101011122221121112222111111222122112222111122111222211221212211111221112122221111111111111111111111", "positions_angstrom": [[9.705, 2.914, 5.471], [5.353, 4.503, 6.882], [2.316, 9.972, 5.996], [5.945, 3.766, 10.818], [0.91, 6.389, 7.811], [8.007, 6.119, 12.37], [4.541, 0.692, 13.415], [0.956, 6.766, 6.212], [1.942, 7.254, 11.82], [6.154, 0.969, 8.077], [7.594, 1.298, 5.909], [10.492, 2.656, 8.621], [0.578, 3.699, 7.526], [7.634, 8.941, 9.783], [4.765, 2.657, 11.143], [1.564, 7.278, 10.243], [2.103, 10.174, 10.445], [9.18, 1.547, 6.247], [5.54, 10.173, 10.296], [6.654, 5.392, 6.502], [0.849, 4.081, 12.254], [2.153, 9.974, 12.069], [1.204, 1.643, 8.999], [9.536, 2.16, 12.436], [6.436, 6.36, 12.578], [5.308, 1.636, 12.289], [8.665, 4.641, 12.422], [7.882, 5.614, 7.508], [3.874, 9.891, 6.532], [2.011, 6.292, 8.997], [0.767, 7.238, 12.936], [6.279, 6.37, 9.95], [5.508, 2.968, 6.365], [2.744, 5.865, 12.215], [10.183, 0.298, 5.898], [0.75, 9.684, 6.461], [4.953, 0.424, 5.829], [7.602, 7.338, 9.738], [9.308, 1.839, 7.846], [2.23, 4.478, 11.46], [10.081, 0.291, 10.368], [3.399, 3.398, 11.648], [0.666, 5.363, 5.389], [6.073, 1.426, 6.511], [3.725, 6.947, 6.694], [9.153, 5.271, 6.663], [5.13, 4.514, 8.503], [2.067, 4.86, 9.85], [9.893, 3.686, 12.931], [10.303, 4.247, 6.204], [4.221, 5.457, 6.237], [9.732, 2.934, 10.035], [0.928, 0.119, 9.44], [7.502, 9.405, 12.292], [6.278, 4.772, 9.596], [3.804, 10.355, 8.096], [7.748, 1.059, 10.754], [2.442, 7.147, 5.758], [4.506, 8.368, 6.457], [0.769, 9.697, 8.094], [0.193, 8.203, 5.995], [7.096, 10.063, 10.834], [5.068, 9.698, 13.819], [7.91, 7.113, 8.158], [4.909, 0.551, 9.046], [2.904, 8.5, 12.205], [7.689, 4.542, 8.729], [4.345, 1.88, 9.781], [3.37, 6.848, 8.291], [3.044, 0.578, 12.802], [8.577, 6.832, 10.974], [9.27, 1.611, 10.913], [0.901, 6.654, 23.172], [0.892, 2.652, 21.604], [0.9, 5.178, 21.789], [4.398, 1.4, 23.185], [9.85, 1.435, 19.433], [4.284, 4.783, 16.413], [2.65, 5.504, 23.605], [0.899, 10.284, 19.284], [4.178, 6.519, 15.394], [7.576, 1.552, 15.978], [6.148, 4.064, 22.078], [6.15, 0.252, 23.611], [0.897, 1.397, 23.184], [7.896, 10.431, 21.79], [6.303, 3.923, 19.983], [2.793, 6.527, 19.994], [2.745, 9.608, 19.974], [0.269, 10.493, 17.332], [8.064, 5.091, 19.039], [4.415, 3.267, 19.352], [7.899, 6.653, 23.175], [4.395, 7.901, 21.597], [0.898, 10.432, 21.783], [0.753, 3.004, 19.257], [2.647, 2.694, 23.559], [7.894, 2.654, 21.599], [9.698, 9.264, 20.039], [8.493, 7.313, 15.793], [6.151, 7.943, 23.552], [7.898, 1.402, 23.183], [4.4, 10.428, 21.796], [2.648, 4.062, 22.083], [1.972, 1.452, 18.985], [5.959, 3.9, 15.794], [10.42, 2.904, 17.243], [6.722, 6.602, 19.251], [6.148, 9.315, 22.08], [9.648, 9.318, 22.069], [0.435, 4.694, 16.444], [7.537, 1.831, 19.661], [8.56, 7.036, 13.623], [4.399, 6.648, 23.18], [2.642, 7.946, 23.55], [9.641, 2.698, 23.561], [7.894, 7.903, 21.59], [0.902, 6.761, 19.604], [9.518, 4.01, 20.018], [9.65, 5.509, 23.603], [4.398, 5.177, 21.79], [0.897, 5.091, 18.337], [9.649, 7.949, 23.54], [4.648, 6.991, 19.551], [4.395, 2.65, 21.6], [2.647, 9.314, 22.075], [4.533, 5.211, 18.338], [2.609, 3.785, 20.004], [5.504, 1.464, 19.3], [6.004, 9.04, 19.951], [7.975, 8.422, 19.337], [9.65, 0.254, 23.6], [6.149, 5.502, 23.603], [9.288, 6.622, 19.518], [2.531, 8.476, 15.459], [5.54, 1.669, 16.402], [2.644, 0.252, 23.604], [0.327, 6.637, 15.763], [7.898, 5.181, 21.787], [0.901, 7.903, 21.586], [6.146, 2.695, 23.554], [9.647, 4.066, 22.084], [4.336, 8.143, 18.027], [9.578, 8.916, 15.03], [4.161, 2.847, 17.381], [4.883, 10.397, 16.99], [9.176, 1.12, 17.395], [6.594, 7.883, 15.418], [9.846, 3.842, 14.583], [4.564, 1.592, 14.748], [2.216, 6.665, 14.685], [8.54, 8.246, 17.461], [7.795, 0.143, 18.639], [0.684, 9.942, 12.689], [8.623, 5.365, 16.858], [8.012, 3.578, 15.888], [0.713, 8.752, 16.387], [6.348, 8.16, 13.453], [2.296, 4.735, 15.689], [9.752, 8.711, 13.088], [7.821, 3.038, 18.129], [4.53, 8.53, 16.062], [4.513, 10.108, 19.021], [1.093, 8.262, 18.393]]}, "structure_after_r2SCAN": {"cell_angstrom": [10.5, 10.5, 29.0], "elements": "O Si O O O Si Si Si Si O O Si O O Si O O Si O O O Si O O O O O Si Si Si O O O O O Si O Si O Si O O O Si Si O O O Si Si O O Si O Si O O O O O O Si O O Si O O O O O O Si Hf O O Hf O Hf O Hf O O Hf O Hf O O O O O Hf Hf Hf O O Hf O O O Hf O Hf O Hf O O O O Hf Hf Hf Hf O Hf O O O Hf O O O O O Hf O Hf O O O O Hf O O O O Hf O O O O O Hf O O O O Sc O O O Sc O O O O In In Sc O Sc O Sc Sc O", "tags": "00010110100001111010110111100011010001011100000110011110100001100101011122221121112222111111222122112222111122111222211221212211111221112122221111111111111111111111", "positions_angstrom": [[9.705, 2.914, 5.471], [5.353, 4.503, 6.882], [2.316, 9.972, 5.996], [5.979, 3.792, 10.797], [0.91, 6.389, 7.811], [8.032, 6.202, 12.336], [4.539, 0.89, 13.388], [0.956, 6.766, 6.212], [1.906, 7.326, 11.71], [6.154, 0.969, 8.077], [7.594, 1.298, 5.909], [10.492, 2.656, 8.621], [0.578, 3.699, 7.526], [7.591, 9.007, 9.711], [4.785, 2.705, 11.083], [1.578, 7.37, 10.143], [2.109, 10.172, 10.447], [9.18, 1.547, 6.247], [5.485, 10.171, 10.296], [6.654, 5.392, 6.502], [0.881, 4.108, 12.146], [2.157, 10.051, 12.088], [1.204, 1.643, 8.999], [9.53, 2.243, 12.417], [6.459, 6.352, 12.57], [5.345, 1.67, 12.19], [8.691, 4.722, 12.258], [7.882, 5.614, 7.508], [3.874, 9.891, 6.532], [2.011, 6.292, 8.997], [0.679, 7.343, 12.731], [6.283, 6.399, 9.938], [5.508, 2.968, 6.365], [2.738, 5.962, 12.096], [10.183, 0.298, 5.898], [0.75, 9.684, 6.461], [4.953, 0.424, 5.829], [7.58, 7.401, 9.716], [9.308, 1.839, 7.846], [2.265, 4.533, 11.42], [10.074, 0.299, 10.373], [3.447, 3.475, 11.609], [0.666, 5.363, 5.389], [6.073, 1.426, 6.511], [3.725, 6.947, 6.694], [9.153, 5.271, 6.663], [5.13, 4.514, 8.503], [2.063, 4.875, 9.813], [9.918, 3.797, 12.814], [10.303, 4.247, 6.204], [4.221, 5.457, 6.237], [9.717, 2.939, 10.018], [0.929, 0.119, 9.444], [7.347, 9.335, 12.252], [6.286, 4.8, 9.585], [3.804, 10.355, 8.096], [7.744, 1.042, 10.789], [2.442, 7.147, 5.758], [4.506, 8.368, 6.457], [0.769, 9.697, 8.094], [0.193, 8.203, 5.995], [7.038, 10.064, 10.827], [5.045, 9.912, 13.853], [7.91, 7.113, 8.158], [4.909, 0.551, 9.046], [2.87, 8.534, 12.27], [7.689, 4.542, 8.729], [4.35, 1.91, 9.736], [3.37, 6.848, 8.291], [3.047, 0.689, 12.766], [8.576, 6.97, 10.952], [9.255, 1.631, 10.92], [1.076, 7.221, 22.84], [1.068, 3.219, 21.272], [1.076, 5.744, 21.456], [4.574, 1.967, 22.853], [9.986, 1.967, 19.122], [4.454, 5.358, 16.049], [2.826, 6.07, 23.272], [1.059, 10.812, 18.938], [4.353, 7.094, 14.891], [7.652, 2.044, 15.711], [6.323, 4.63, 21.746], [6.326, 0.818, 23.279], [1.072, 1.964, 22.852], [8.072, 10.997, 21.458], [6.477, 4.507, 19.651], [2.965, 7.038, 19.696], [2.894, 10.146, 19.669], [0.413, 11.03, 16.988], [8.228, 5.636, 18.77], [4.592, 3.872, 18.987], [8.074, 7.22, 22.843], [4.57, 8.468, 21.265], [1.074, 10.999, 21.451], [0.929, 3.532, 18.953], [2.823, 3.26, 23.227], [8.069, 3.22, 21.267], [9.868, 9.82, 19.717], [8.551, 7.705, 15.617], [6.326, 8.51, 23.22], [8.073, 1.968, 22.851], [4.575, 10.995, 21.464], [2.824, 4.628, 21.751], [2.129, 1.976, 18.668], [6.081, 4.435, 15.424], [10.631, 3.393, 16.984], [6.902, 7.179, 18.901], [6.324, 9.882, 21.748], [9.823, 9.884, 21.737], [0.591, 5.184, 16.178], [7.767, 2.353, 19.34], [8.623, 7.078, 13.579], [4.574, 7.215, 22.848], [2.818, 8.513, 23.218], [9.816, 3.264, 23.229], [8.07, 8.47, 21.258], [1.075, 7.3, 19.308], [9.68, 4.529, 19.7], [9.825, 6.075, 23.27], [4.573, 5.744, 21.457], [1.056, 5.614, 18.048], [9.824, 8.515, 23.208], [4.815, 7.521, 19.258], [4.57, 3.216, 21.267], [2.822, 9.881, 21.743], [4.723, 5.794, 17.972], [2.795, 4.329, 19.668], [5.671, 2.068, 18.799], [6.191, 9.635, 19.64], [8.154, 8.981, 19.023], [9.825, 0.82, 23.268], [6.324, 6.068, 23.271], [9.465, 7.147, 19.252], [2.556, 8.965, 15.31], [5.646, 2.159, 16.242], [2.819, 0.818, 23.271], [0.423, 7.103, 15.531], [8.073, 5.747, 21.455], [1.076, 8.469, 21.254], [6.321, 3.261, 23.222], [9.822, 4.632, 21.752], [4.436, 8.688, 17.799], [9.528, 9.254, 14.704], [4.264, 3.47, 17.024], [4.978, 10.892, 16.76], [9.332, 1.666, 17.047], [6.66, 8.202, 15.344], [9.928, 4.126, 14.428], [4.61, 1.931, 14.604], [2.308, 7.22, 14.447], [8.857, 8.767, 17.198], [7.96, 0.671, 18.303], [0.686, 10.035, 12.669], [8.768, 5.824, 16.634], [8.092, 4.071, 15.608], [0.646, 9.214, 16.112], [6.088, 8.114, 13.462], [2.459, 5.316, 15.431], [9.658, 8.823, 12.827], [8.009, 3.549, 17.81], [4.54, 9.09, 15.843], [4.66, 10.664, 18.768], [1.251, 8.794, 18.094]]}, "run_times": ["melt and quench of 2 cells with the learned potential PET-MAD, 64 runs (164 atoms): 2,433 to 5,319 s each on 4 vCPUs (AMD EPYC, Intel Xeon).", "r²SCAN relaxation, 126 runs (164 atoms): 102 to 1,076 s each on 16 vCPUs (AMD EPYC, Intel Xeon).", "HSE06 single point, 4 runs (164 atoms): 652 to 1,494 s each on 16 vCPUs (AMD EPYC, Intel Xeon)."]}